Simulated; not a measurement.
{"formula": "Cu2ZnGeSe2S2", "space_group": "Fmm2", "property": "second-order optical susceptibility", "method": {"name": "r²SCAN perturbation theory to third order, for the electrons at low frequency with the ions held", "program": "The DFT code, with our own scripts for the figures over directions", "known_error": "The error of these figures isn't known, since our tests against measurement counted no such run."}, "notes": ["The response has local fields but no excitons, and keeps r²SCAN's own gap, which is about 0.4 eV on its k-mesh, though a mesh can miss the band edges.", "Copper's filled 3d levels lie too high in r²SCAN, which often makes the gap far too narrow, so the electrons' response may be several times too large.", "A direction in square brackets is a lattice vector's.", "The remaining notes are on the crystal's structure and ground state.", "r²SCAN puts Cu's and Ag's filled d levels too high, so such a compound's gap is typically 0.6 to 1.1 eV too narrow, and can close."], "caution": "Some of these results are doubtful; see the notes after them.", "structure": {"cell": {"a": 7.619, "b": 7.723, "c": 10.919}, "sites": [["Cu", "8b", 0.25, 0.25, 0], ["Zn", "4a", 0, 0, 0.2289], ["Ge", "4a", 0, 0, 0.7338], ["Se", "8c", 0, 0.2466, 0.8647], ["S", "8d", 0.2404, 0, 0.6087]], "relaxed_in": "r²SCAN", "starting_structure": "a calculated one from the Materials Project"}, "values": {"powder_d_pm_per_V": null, "largest_d_with_pump_and_harmonic_polarised_alike_pm_per_V": null}, "ground_state": {"method": "r²SCAN", "program": "dft", "energy_above_hull_meV_per_atom": 16, "magnetic_order": "none"}, "notes_on_the_results": {"notes": ["This run failed a check, so its figures are only in these notes, as calculated, and aren't given as values. In r²SCAN the least direct gap is only 0.40 eV, under our limit of 0.7 eV, below which a response of third order depends strongly on the gap, and may not be converged.", "d = χ⁽²⁾/2 in pm/V, with x, y and z along a, b and c: d₃₂ = +160, d₃₁ = −116, d₃₃ = +22.3, and symmetry gives the rest.", "Kurtz and Perry's root mean square over orientations, as for a powder, is 119 pm/V. With the pump and its harmonic polarised alike, d reaches 189 pm/V, along [021].", "The electrons' refractive index at low frequency is 3.037 for light polarised along a, 3.094 along b and 3.209 along c. Miller's ratio, the powder's d over the cube of the mean susceptibility of 8.70, is 0.181 pm/V. The run bounds its own numerical error at 0.82 pm/V in an entry of d.", "The remaining notes are on the crystal's structure and ground state.", "Another structure of this formula, one from the Materials Project in space group Pmn2_1, lies 9 meV per atom below the crystal."]}, "run_times": {"this_property": ["r²SCAN DFPT Raman tensors and χ⁽²⁾ with their ground state (8 atoms, 5×5×5 k-mesh, 8×8×8 k-mesh for the density and further k-points of its own for the field's response): 7.5 min on 16 vCPUs (AMD EPYC)."]}}